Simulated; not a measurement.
{"material": "amorphous Zr₀.₉Dy₀.₁O₁.₉₅ on GaN", "family": "amorphous insulators on GaN and silicon carbide", "design": {"channel": "GaN", "host": "Zr", "guest": "Dy", "share": 0.1, "nitrogen": 0}, "what": "one cell of amorphous Zr₀.₉Dy₀.₁O₁.₉₅", "formula": "Dy4Zr31O68", "method": "Quenched from the melt with the learned potential PET-MAD, which also gave the vibrations, and relaxed with its cell in r²SCAN (our DFT code). The gap with vibrations is from one snapshot, so its difference from the gap at rest is noisy. A gap is at Γ. It passes over one filled level for every 20 anions, and up to as many empty ones that are spread over fewer than ten atoms. The optical permittivity is from r²SCAN in VASP.", "check_against_measurements": {"summary": "Barriers for holes were compared with 18 photoemission values from three groups, mostly of simple oxides on GaN. A change of insulator within one group's values was 0.63 eV off, against 1.03 eV for predicting no change, but among the metal oxides alone it was hardly better than predicting no change. Barriers for electrons failed the same check (1.6 eV off, no better than no change), and oxynitrides, the interface's own dipole and the other properties are unchecked.", "properties": {"barrier for holes": {"bar": "missed, with an error in a change of 0.63 eV, where 0.5 was allowed and predicting no change gives 1.03", "least_change_taken_as_resolved": "0.65 eV"}}, "failed": {"barrier for electrons": "an error in a change of 1.63 eV, against a bar of 0.50 and 1.60 for predicting no change"}}, "known_limit": "Against 12 measured cases on GaN and SiC, ten of this method's conduction edges were within about 0.8 eV, as often high as low. MgO's was about 3 eV too low, and that of an oxide of Al and Ti 1.5 eV too high. So a change in the barrier for electrons between insulators was no better than predicting none. Where our DFT code holds a lanthanide's 4f shell in the core, it uses pslibrary's PAW files with an added f projector. That projector was set by agreement with VASP, so a repeat in VASP isn't wholly independent.", "caveats": ["The learned potential treated Dy as Y. DFT has Dy with its 4f shell in the core, so the edges leave out any 4f levels.", "By our own rule, a cell is partly crystallised if its cations' strongest Bragg peak is over half a perfect crystal's. Glassy ones have 0.15 to 0.4 of it, and some lie between.", "The hybrid's gaps of these glasses can miss those of real films by about 2 eV either way. Silica's is 9.9 eV against a measured 8.9 (Afanas'ev and Stesmans, 2000), and MgO's barriers on GaN are 2.3 eV for holes and 0.1 for electrons, against a measured 1.2 and 2.8 (Supardan and colleagues, 2019)."], "quench_ps": 13.8, "partly_crystallised": false, "density_g_cm3": 5.6, "optical_permittivity_zz": 4.431, "gap_ev": {"r2scan": 4.022, "hse06": 5.089, "dielectric_dependent_pbe0": 5.627, "dielectric_dependent_pbe0_with_vibrations": 5.402}, "cations": {"Dy": {"anions_around": 7.0, "median_bond_angstrom": 2.322}, "Zr": {"anions_around": 6.452, "median_bond_angstrom": 2.136}}, "largest_force_left_ev_angstrom": 0.022, "structure_from_learned_potential": {"lattice_angstrom": [[11.085, 0.0, 0.0], [0.0, 11.085, 0.0], [0.0, 0.0, 11.085]], "sites_fractional": [["Dy", 0.9963, 0.1506, 0.6603], ["Zr", 0.8979, 0.9209, 0.1838], ["O", 0.0956, 0.8099, 0.9182], ["O", 0.1192, 0.1508, 0.317], ["O", 0.0235, 0.2015, 0.0397], ["O", 0.5728, 0.7747, 0.2579], ["O", 0.9474, 0.5832, 0.0334], ["Zr", 0.7787, 0.5416, 0.9528], ["O", 0.7643, 0.8909, 0.7878], ["O", 0.1855, 0.1417, 0.6174], ["Dy", 0.1092, 0.7342, 0.1047], ["O", 0.8825, 0.2742, 0.4111], ["Zr", 0.3939, 0.717, 0.2708], ["O", 0.5611, 0.0149, 0.7925], ["Zr", 0.5122, 0.2618, 0.9119], ["Zr", 0.6889, 0.0171, 0.9231], ["Zr", 0.2339, 0.7658, 0.7796], ["O", 0.7043, 0.8542, 0.5524], ["O", 0.1191, 0.5898, 0.8144], ["O", 0.7285, 0.6394, 0.1143], ["Zr", 0.1597, 0.5009, 0.4239], ["O", 0.3937, 0.7735, 0.0858], ["Zr", 0.4072, 0.9476, 0.0165], ["O", 0.4505, 0.4334, 0.6573], ["O", 0.1249, 0.2987, 0.8151], ["Zr", 0.5808, 0.8873, 0.4095], ["O", 0.2113, 0.5695, 0.0615], ["O", 0.3305, 0.9177, 0.8542], ["O", 0.8768, 0.3737, 0.9146], ["O", 0.7094, 0.2017, 0.9639], ["O", 0.2328, 0.3578, 0.5088], ["Dy", 0.2871, 0.3246, 0.7038], ["O", 0.2061, 0.421, 0.269], ["Zr", 0.5058, 0.5501, 0.7972], ["O", 0.3909, 0.3985, 0.8867], ["Zr", 0.1652, 0.1617, 0.9305], ["Zr", 0.7668, 0.3067, 0.7723], ["O", 0.2539, 0.0567, 0.0561], ["O", 0.3391, 0.1894, 0.2791], ["O", 0.5849, 0.6444, 0.6613], ["O", 0.7498, 0.4937, 0.3433], ["Zr", 0.6903, 0.0259, 0.6444], ["Zr", 0.2317, 0.8158, 0.4767], ["O", 0.9681, 0.3838, 0.1666], ["O", 0.2686, 0.6387, 0.3971], ["O", 0.4613, 0.5471, 0.2196], ["Zr", 0.6104, 0.4239, 0.2452], ["O", 0.7508, 0.4254, 0.1092], ["O", 0.9867, 0.5281, 0.3587], ["O", 0.0588, 0.852, 0.4333], ["O", 0.975, 0.8214, 0.6912], ["O", 0.1692, 0.6964, 0.6098], ["Zr", 0.2276, 0.0038, 0.2409], ["O", 0.8449, 0.9357, 0.0051], ["Zr", 0.3578, 0.4647, 0.0717], ["Zr", 0.8642, 0.4288, 0.496], ["O", 0.0677, 0.9384, 0.155], ["O", 0.6821, 0.1669, 0.5276], ["O", 0.8635, 0.107, 0.1967], ["Zr", 0.1188, 0.2854, 0.1947], ["O", 0.4936, 0.326, 0.1076], ["O", 0.8561, 0.6713, 0.5581], ["Zr", 0.9561, 0.9039, 0.8522], ["O", 0.2339, 0.8149, 0.2582], ["O", 0.4217, 0.8059, 0.4302], ["O", 0.8764, 0.0242, 0.5602], ["O", 0.2826, 0.8898, 0.6406], ["O", 0.5147, 0.105, 0.0247], ["Zr", 0.5555, 0.3163, 0.5616], ["Zr", 0.5761, 0.714, 0.0597], ["Zr", 0.8396, 0.2621, 0.0855], ["O", 0.4859, 0.5699, 0.9914], ["O", 0.0318, 0.4845, 0.5696], ["O", 0.533, 0.3353, 0.3808], ["O", 0.6568, 0.6722, 0.8845], ["O", 0.4064, 0.1931, 0.5805], ["O", 0.413, 0.9821, 0.2041], ["O", 0.3525, 0.1691, 0.8304], ["O", 0.5189, 0.982, 0.5696], ["O", 0.6862, 0.2419, 0.2299], ["O", 0.5901, 0.241, 0.7438], ["Zr", 0.0094, 0.6253, 0.6768], ["Zr", 0.7319, 0.7192, 0.7037], ["Dy", 0.0737, 0.451, 0.946], ["Zr", 0.8793, 0.555, 0.2136], ["O", 0.808, 0.9311, 0.3495], ["O", 0.601, 0.0504, 0.3318], ["O", 0.5904, 0.8879, 0.0077], ["O", 0.709, 0.4108, 0.6035], ["O", 0.8564, 0.601, 0.7877], ["O", 0.2236, 0.3198, 0.0436], ["Zr", 0.4999, 0.1533, 0.2126], ["Zr", 0.392, 0.0276, 0.6957], ["O", 0.6447, 0.4262, 0.8683], ["O", 0.8041, 0.1181, 0.7733], ["Zr", 0.2616, 0.1804, 0.4556], ["O", 0.9367, 0.7387, 0.2109], ["Zr", 0.8992, 0.852, 0.5014], ["Zr", 0.7756, 0.1346, 0.3626], ["O", 0.0529, 0.0503, 0.8278], ["O", 0.3672, 0.6643, 0.8024], ["O", 0.269, 0.9973, 0.4226], ["O", 0.9046, 0.3175, 0.6559]]}, "structure_after_r2scan": {"lattice_angstrom": [[11.048, -0.113, -0.147], [-0.113, 11.171, 0.103], [-0.147, 0.103, 10.974]], "sites_fractional": [["Dy", 0.0002, 0.1546, 0.6623], ["Zr", 0.9024, 0.9202, 0.1846], ["O", 0.0979, 0.8108, 0.9203], ["O", 0.116, 0.1435, 0.3163], ["O", 0.0214, 0.202, 0.0415], ["O", 0.5717, 0.7712, 0.2591], ["O", 0.9506, 0.5843, 0.0347], ["Zr", 0.7767, 0.5457, 0.9497], ["O", 0.763, 0.8944, 0.7859], ["O", 0.1974, 0.1215, 0.6277], ["Dy", 0.1101, 0.7312, 0.105], ["O", 0.892, 0.2725, 0.4131], ["Zr", 0.3924, 0.709, 0.2711], ["O", 0.5609, 0.0225, 0.794], ["Zr", 0.5138, 0.2586, 0.9129], ["Zr", 0.693, 0.0181, 0.9219], ["Zr", 0.235, 0.7633, 0.7809], ["O", 0.7014, 0.8625, 0.5506], ["O", 0.1149, 0.5956, 0.8173], ["O", 0.7286, 0.6399, 0.1125], ["Zr", 0.1562, 0.4969, 0.4346], ["O", 0.3934, 0.7735, 0.0853], ["Zr", 0.4103, 0.9495, 0.0201], ["O", 0.4474, 0.4338, 0.6475], ["O", 0.1245, 0.2962, 0.8122], ["Zr", 0.5756, 0.8877, 0.4053], ["O", 0.215, 0.5675, 0.0665], ["O", 0.3329, 0.9152, 0.8548], ["O", 0.8771, 0.38, 0.9143], ["O", 0.7115, 0.2043, 0.9598], ["O", 0.2043, 0.341, 0.5216], ["Dy", 0.2912, 0.3167, 0.7067], ["O", 0.2049, 0.4131, 0.2854], ["Zr", 0.5045, 0.5489, 0.7909], ["O", 0.3921, 0.3962, 0.8825], ["Zr", 0.1618, 0.164, 0.9366], ["Zr", 0.7668, 0.3073, 0.7732], ["O", 0.2584, 0.0557, 0.0556], ["O", 0.3354, 0.184, 0.2799], ["O", 0.5822, 0.6442, 0.6525], ["O", 0.7517, 0.4919, 0.3439], ["Zr", 0.6846, 0.031, 0.6423], ["Zr", 0.2308, 0.8105, 0.4723], ["O", 0.9704, 0.3834, 0.1685], ["O", 0.2673, 0.633, 0.3975], ["O", 0.4631, 0.5438, 0.2174], ["Zr", 0.6129, 0.4226, 0.2415], ["O", 0.7524, 0.4279, 0.108], ["O", 0.9904, 0.5276, 0.3589], ["O", 0.057, 0.8561, 0.429], ["O", 0.9809, 0.833, 0.689], ["O", 0.1649, 0.694, 0.6065], ["Zr", 0.2301, 0.0024, 0.2412], ["O", 0.8476, 0.9348, 0.0048], ["Zr", 0.3609, 0.4638, 0.0664], ["Zr", 0.8637, 0.4226, 0.4967], ["O", 0.0716, 0.938, 0.1519], ["O", 0.6815, 0.1739, 0.5273], ["O", 0.8634, 0.1062, 0.1982], ["Zr", 0.1195, 0.2847, 0.1991], ["O", 0.4947, 0.3256, 0.1051], ["O", 0.8529, 0.6846, 0.5566], ["Zr", 0.9581, 0.9027, 0.8541], ["O", 0.2357, 0.8126, 0.2586], ["O", 0.4199, 0.801, 0.4288], ["O", 0.8744, 0.0381, 0.5469], ["O", 0.2868, 0.88, 0.6387], ["O", 0.5199, 0.1059, 0.033], ["Zr", 0.5538, 0.3177, 0.5578], ["Zr", 0.575, 0.7145, 0.0584], ["Zr", 0.8387, 0.2642, 0.0897], ["O", 0.4869, 0.5703, 0.9871], ["O", 0.0233, 0.49, 0.5767], ["O", 0.5301, 0.3274, 0.3721], ["O", 0.6539, 0.6755, 0.88], ["O", 0.4058, 0.1964, 0.5758], ["O", 0.418, 0.981, 0.2111], ["O", 0.3558, 0.1668, 0.8347], ["O", 0.5135, 0.984, 0.5691], ["O", 0.6917, 0.2446, 0.2312], ["O", 0.588, 0.2458, 0.7416], ["Zr", 0.0035, 0.6331, 0.6749], ["Zr", 0.7263, 0.7253, 0.7], ["Dy", 0.0721, 0.4521, 0.9454], ["Zr", 0.8808, 0.5562, 0.2125], ["O", 0.8095, 0.9279, 0.3454], ["O", 0.608, 0.0525, 0.3351], ["O", 0.5914, 0.8883, 0.0065], ["O", 0.71, 0.4124, 0.6019], ["O", 0.8544, 0.6123, 0.7884], ["O", 0.2222, 0.3219, 0.0463], ["Zr", 0.5021, 0.1568, 0.2198], ["Zr", 0.3841, 0.0264, 0.6924], ["O", 0.6453, 0.4297, 0.8655], ["O", 0.8039, 0.1201, 0.7726], ["Zr", 0.2547, 0.1751, 0.4566], ["O", 0.9387, 0.7386, 0.2088], ["Zr", 0.9003, 0.8604, 0.5017], ["Zr", 0.7858, 0.1287, 0.3686], ["O", 0.0499, 0.0529, 0.8325], ["O", 0.3667, 0.6601, 0.7966], ["O", 0.2697, 0.9944, 0.4255], ["O", 0.9045, 0.3156, 0.6586]]}, "run_times": ["r²SCAN and HSE06 on the channel's crystal in our DFT code (4 atoms): 11 s on 16 vCPUs (Intel Xeon).", "melt, quench and vibrations of the glass with PET-MAD, 6 runs (103 atoms): 957 to 1,817 s each on 4 vCPUs (AMD EPYC, Intel Xeon).", "r²SCAN relaxation of the glass in our DFT code, 6 runs (103 atoms): 109 to 394 s each on 16 vCPUs (AMD EPYC, Intel Xeon).", "levels of the glass in our DFT code, once with HSE06 and twice with dielectric-dependent PBE0, 6 runs (103 atoms): 258 to 409 s each on 16 vCPUs (AMD EPYC, Intel Xeon).", "melt and quench of the insulator on the channel with PET-MAD, 10 runs (283 atoms): 874 to 2,782 s each on 16 vCPUs (AMD EPYC, Intel Xeon).", "r²SCAN relaxation of the stack in our DFT code, 10 runs (373 atoms): 318 to 993 s each on 16 vCPUs (AMD EPYC, Intel Xeon)."]}